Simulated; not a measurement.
{"formula": "Sc3AuN", "space_group": "C2/c", "property": "orbital make-up of the electronic states", "method": {"name": "r²SCAN, with Löwdin's projections of the states", "program": "our DFT code", "known_error": "In our tests on 61 crystals, our DFT code and VASP agreed within 0.05 eV on a centre and 1 point on a share nine times in ten, but another choice of orbitals often changes a share by 10 to 60% of itself, and typically moves a centre by 0.1 eV, or by 0.3 for an early metal's d and 0.7 for a metal's p."}, "notes": ["Our DFT code projects the states on free atoms' orbitals, made orthogonal by Löwdin's method, and our own script averages over energy, so counts and shares are approximate.", "A shell's centre is the mean energy of the middle 80% of its filled states, over all its element's atoms, and its marks are the means around their 10% and 90% points. Its count includes its share of the bonds, so a formally empty shell has one too.", "What a shell has below the lowest energy that is counted, as in the 2s bands of N, O and F, is left out, so its count can be short.", "Energies are from the Fermi level, and states are counted down to −12 eV. A shell may have gaps between its marks, so its centre is a mean and needn't be a level. Weight in a distant band can pull a mark far out, and the centre too.", "Densities of states are of both spins, and are converged to about 5%, except beside narrow peaks and in dips. Those at the Fermi level are averaged over about 0.1 eV, so beside a steep edge they take in its tail.", "The rest of the states lies in shells that aren't named, such as most elements' outer s, or in no orbital, as between the atoms. Most metals' empty p shells aren't projected on, so their neighbours' counts and shares take in part of that weight.", "The d shell of Sc is wide enough to take in part of the neighbours' states, so its weight in the filled states and at the Fermi level can be too high.", "These states are calculated without spin–orbit coupling, which would split Au 5d."], "structure": {"cell": {"a": 10.767, "b": 6.189, "c": 6.166, "beta": 124.95}, "sites": [["Sc", "4e", 0, 0.7121, 0.25], ["Sc", "8f", 0.2319, 0.042, 0.2738], ["Au", "4e", 0, 0.2549, 0.25], ["N", "4c", 0.25, 0.25, 0]], "relaxed_in": "r²SCAN", "starting_structure": "a calculated one from the Open Quantum Materials Database"}, "values": {"filled_shells": {"Sc 3d": {"electrons_per_atom": 1.8, "centre_eV": -2.07, "lower_mark_eV": -5.1, "upper_mark_eV": -0.2}, "Au 5d": {"electrons_per_atom": 9.5, "centre_eV": -4.88, "lower_mark_eV": -5.2, "upper_mark_eV": -4.4}, "N 2p": {"electrons_per_atom": 4.3, "centre_eV": -3.99, "lower_mark_eV": -5.3, "upper_mark_eV": -3.1}}, "states_at_the_fermi_level_per_eV_per_atom": 0.73, "mean_states_per_eV_per_atom_in_ranges_from_the_fermi_level": {"−1.5 to 0 eV": 0.6, "−0.3 to 0 eV": 1.02, "0 to 0.3 eV": 0.46, "0 to 1.5 eV": 0.54}, "shares_at_the_fermi_level_percent": {"Sc 3d": 79, "Au 5d": 2, "N 2p": 1, "the rest": 18}, "states_at_the_fermi_level_per_eV_per_atom_of_its_element": {"Sc 3d": 0.96, "Au 5d": 0.074, "N 2p": 0.041}}, "ground_state": {"method": "r²SCAN", "program": "our DFT code", "energy_above_hull_meV_per_atom": 0, "magnetic_order": "none"}, "notes_on_the_results": {"notes": ["Within 1.5 eV of the Fermi level the density of states, per eV and atom and averaged over about 0.1 eV, is highest (1.21) at +1.45 eV. Within 1.5 eV of the Fermi level it is lowest (0.19) at +0.50 eV."]}, "run_times": {"this_property": ["Our DFT code, r²SCAN single point with density of states (10 atoms, 448 k-points, 2,925-point k-mesh for the density of states): 34 s on 16 vCPUs (AMD EPYC)."]}}